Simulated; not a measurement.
{"formula": "CsPt2S3", "space_group": "R-3m", "property": "effective masses", "method": {"name": "r²SCAN+rVV10 without spin–orbit coupling or phonons, as the bare bands' conductivity masses, averaged over each edge's carriers at 300 K", "program": "The DFT code and BoltzTraP2 26.3.1", "known_error": "In our tests against HSE06 with spin–orbit coupling, r²SCAN's mean masses were 8% off for the electrons of 12 semiconductors and 13% off for the holes of nine, which were mostly too light."}, "notes": ["A carrier's mass is the harmonic mean over directions.", "The distance to the next band is the least at one k-point, among the states within 0.1 eV of the edge.", "Spin–orbit coupling on its heavy atoms can change the masses markedly.", "Coordinates of k are in the reciprocal axes of the conventional cell.", "The remaining notes are on the crystal's structure and ground state.", "The gap in r²SCAN+rVV10 is typically 20 to 30% too narrow, by our tests.", "With spin–orbit coupling a gap in r²SCAN+rVV10 is usually too narrow, so it needn't be nearer the real one than the gap without."], "values": {"electron_mass_mₑ": 0.54, "electron_masses_by_direction_mₑ": {"in the ab plane": 0.42, "along c": 1.3}, "electron_density_of_states_mass_mₑ": 1.4, "effective_density_of_conduction_states_at_300_K_per_cm3": 4e+19, "conduction_bottom_at": "zone-boundary point k = (0, 0.5, 1)", "distance_to_the_next_conduction_band_eV": 0.63, "hole_mass_mₑ": 1.9, "hole_masses_by_direction_mₑ": {"in the ab plane": 1.6, "along c": 3.0}, "hole_density_of_states_mass_mₑ": 7.2, "effective_density_of_valence_states_at_300_K_per_cm3": 4.8e+20, "valence_top_at": "near k = (0.23, 0.23, 1.5)", "distance_to_the_next_valence_band_eV": 0.09}, "structure": {"cell": {"a": 7.068, "c": 20.989}, "sites": [["Cs", "6c", 0, 0, 0.1944], ["Pt", "3a", 0, 0, 0], ["Pt", "9e", 0.5, 0, 0], ["S", "18h", 0.1627, 0.8373, 0.6104]], "relaxed_in": "r²SCAN+rVV10", "starting_structure": "a calculated one, made by putting other elements into a structure from the Materials Project or the Crystallography Open Database and relaxing it with the learned potential PET-OMat"}, "ground_state": {"method": "r²SCAN+rVV10", "program": "dft", "energy_above_hull_meV_per_atom": 0, "magnetic_order": "none"}, "run_times": {"this_property": ["r²SCAN+rVV10 single point with band energies, 2 runs (12 atoms, 50 k-points): 7 s (bands at 28 k-points) and 8 s (bands at 1 k-point) on 4 vCPUs (AMD EPYC).", "r²SCAN+rVV10 single point with band energies, 5 runs (12 atoms, 50 k-points): from 13 s (bands at 241 k-points) to 32 s (bands at 320 k-points) on 16 vCPUs (Intel Xeon), summing to 93 s.", "BoltzTraP2, band interpolation and Boltzmann transport (12 atoms, 7 bands, 669 irreducible k-points): 13 s on 4 vCPUs (AMD EPYC).", "Together these used 27 vCPU-minutes."]}}